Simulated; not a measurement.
{"formula": "In3AlO6", "space_group": "R-3", "property": "point defect", "of": {"defect": "Mg on Al's site", "site": ["Al", "3b", 0, 0, 0.5]}, "method": {"name": "HSE06 supercell at one k-point, with the atoms held where r²SCAN left them after a search in PBEsol, and corrected for its size", "program": "VASP 6.6.1, with our DFT code for the band gap and the permittivities, and pydefect 0.10.1 for the correction", "known_error": "Only two deep acceptors' levels were checked, which were 0.06 and 0.13 eV deeper than measured; it binds localised holes less deeply than our study in r²SCAN, by up to 2 eV in the widest gaps."}, "notes": ["This Mg has no valence electron left to give once the defect's charge is −1, so at +1 the further holes are on the host's atoms. Only the nearest neighbours are listed, so longer bonds may be left out.", "The remaining notes are on the crystal's structure and ground state.", "The gap of an oxide of Zn, Cd, In or tetravalent Sn in r²SCAN is often half the real one."], "caution": "Some of these results are doubtful; see the notes after them.", "values": {"host_band_gap_eV": 3.34, "stable_charges": null, "transition_levels": [{"charges": "+1/0", "above_valence_band_eV": null, "below_conduction_band_eV": null}, {"charges": "0/-1", "above_valence_band_eV": null, "below_conduction_band_eV": null}]}, "structure": {"cell": {"a": 8.851, "c": 10.459}, "sites": [["In", "18f", 0.0422, 0.267, 0.2066], ["Al", "3a", 0, 0, 0], ["Al", "3b", 0, 0, 0.5], ["O", "18f", 0.0246, 0.1979, 0.4031], ["O", "18f", 0.0265, 0.1829, 0.8877]], "relaxed_in": "r²SCAN", "starting_structure": "a calculated one from the Alexandria database"}, "ground_state": {"method": "r²SCAN", "program": "our DFT code", "energy_above_hull_meV_per_atom": 25, "magnetic_order": "none"}, "notes_on_the_results": {"notes": ["Charges from +1 to −1 were calculated, in a supercell of 80 atoms whose images lie 10.5 Å apart. There, at one mean-value k-point, away from Γ, VASP relaxed ten defect structures with PBEsol, and then, with r²SCAN, the best at each charge that the defect held. A relaxation stops, often at its first step in the second functional, once it is predicted to gain under 4 meV more in the first or 8 meV in the second, and that gain is counted. One that runs out of steps may have up to 50 meV left. The size correction (after Kumagai and Oba) uses a static permittivity of 10.0 to 11.1 by axis. Of two sites it is on the one that is lowest at a charge of −1, by 0.13 eV in PBEsol. Its other charges were started only there, and on another site its levels may differ.", "VASP then ran HSE06 on three of the defect's structures and on the perfect cell, with the atoms held. Those are the states that were stable in r²SCAN or might become so, and the hybrid hasn't tested any other charge. The valence-band top is the perfect cell's highest level, moved by r²SCAN's step from its k-point to the true top, and the gap of 3.3 eV is HSE06's by our DFT code.", "As the Fermi level rises through the gap, the defect's charge seems to go from +1 to 0, then −1. (+1/0) isn't settled: at a charge of 0, the study in r²SCAN, with self-interaction taken out, traps its hole, and the hybrid binds it less than that study does, and by under 0.6 eV if at all, on a structure from that study. The charge of +1 may not be stable at all, since the state at a charge of 0 may lie lower. (0/−1) isn't settled: at a charge of 0, the study in r²SCAN, with self-interaction taken out, traps its hole, and the hybrid binds it less than that study does, and by under 0.6 eV if at all, on a structure from that study. Whatever that state's energy, the charges +1 and −1 cross 0.32 eV above the valence-band top and 3.02 eV below the conduction-band bottom, so the acceptor level is at least that deep.", "Counting from the valence-band top, the study from r²SCAN's energies, in the same gap, has (0/−1) at 0.86 eV. That study's energy at a charge of 0 isn't plain r²SCAN's, whose self-interaction tends to spread a carrier. The trapped hole's energy is taken from its orbital, as calculated in the same structure without that carrier.", "At a charge of −1, it has 6 O at 2.06 Å, where Al had 6 O at 1.94 Å. At a charge of +1, it has 6 O at 1.95 to 2.06 Å, where Al had 6 O at 1.94 Å.", "At a charge of +1, HSE06 leaves a force of 1.2 eV/Å, net of any in the perfect cell, on an atom, so that state might gain up to some tenths of an eV by relaxing. With self-interaction taken out, the study in r²SCAN traps a hole 0.86 eV from the valence-band top, at a charge of 0. Methods can differ by half an eV or more on such a carrier, even on one structure.", "These further numbers aren't settled. A state at a charge of 0 isn't counted, since a carrier is bound less than in r²SCAN with its self-interaction taken out. If it is counted, then by HSE06's own states, at +1, 0 and −1, (+1/0) lies 0.12 eV above the valence-band top, and (0/−1) lies 0.52 eV above the valence-band top.", "No starting structure put a second hole into the first one's distortion, so a state with two may lie lower than any here, which would deepen its level or add one.", "HSE06 often makes so wide a gap too narrow, by a few tenths of an eV or, in the widest, by over 2 eV, so levels may lie further from one edge or both than is given, and one just inside the true gap may be missed."]}, "run_times": {"this_property": ["Our DFT code, r²SCAN single point (20 atoms, 54 k-points): 8 s on 4 vCPUs (AMD EPYC).", "Our DFT code, HSE06 single point with band energies (20 atoms, 54 k-points, bands at 2 k-points): 81 s on 16 vCPUs (AMD EPYC).", "Our DFT code, r²SCAN single point with band energies (20 atoms, 81 k-points, bands at 4 k-points): 9 s on 4 vCPUs (AMD EPYC).", "Our DFT code, r²SCAN DFPT Γ-point phonons, permittivity and Born charges with their ground state (20 atoms, 81 k-points, further k-points of its own for the field's response): 68 s on 16 vCPUs (AMD EPYC).", "pydefect, finite-size charge corrections, 15 runs: 2 to 3 s each on 4 vCPUs, summing to 34 s.", "Its runs, timed or not, include those on the perfect crystal, and the semilocal search for the defect's structures."]}}